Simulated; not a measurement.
{"formula": "V5GaC2", "space_group": "Immm", "property": "relaxed structure and formation energy", "method": {"name": "r²SCAN", "program": "dft", "known_error": "On alloys and other crystals with few anions or none in our tests, it missed measured formation enthalpies by 0.05 eV per atom and volumes by 1.5% on average. Its competing phases and elements may have used one too. Put on one zero, their energies agreed within 0.13 meV per atom in nine of ten, but about one magnetic run in fifty ended in another state."}, "notes": ["A learned potential took the relaxation's first steps, and DFT finished it. No distortion of lower symmetry was looked for, except any that an order of spins or orbitals brings, so the crystal may be unstable against one.", "The hull is built from a list of measured and predicted phases of these elements, in the same method. Most of those were relaxed by a learned potential and then loosely by DFT, which in a few left the potential's cell as it was.", "In our tests the cohesive energies of 22 transition metals missed by 0.4 eV per atom on average, and a compound carries its elements' errors in proportion.", "The states at the Fermi level are averaged over about 0.1 eV.", "A label such as V1 counts that element's sites, in the structure's order.", "The formation energy is relative to bcc V, α-Ga and graphite.", "Our list of phases has no other structure of this formula, so none was compared."], "values": {"formation_energy_eV_per_atom": -0.48, "energy_above_hull_meV_per_atom": 48, "cohesive_energy_eV_per_atom": 5.66, "band_gap_eV": 0.0, "states_at_fermi_level_per_eV_per_atom": 0.39, "unenhanced_sommerfeld_coefficient_mJ_per_K2_per_mol_of_atoms": 0.91, "density_g_per_cm3": 6.39, "volume_Å3_per_atom": 11.31, "magnetic_order": "none", "dimensions_of_bonding": 3, "is_polar": false, "nearest_neighbours_Å": {"V–C": 2.08, "V–Ga": 2.65}, "neighbours": {"V1": "2 C at 2.18 Å (180° apart), 10 V (8 at 2.63 and 2 at 3.06 Å) and 2 Ga at 2.69 Å", "V2": "3 C (2 at 2.08 and 1 at 2.14 Å), 8 V at 2.63 to 3.06 Å and 2 Ga at 2.65 Å", "Ga": "10 V (8 at 2.65 and 2 at 2.69 Å) and 2 Ga at 3.06 Å", "C": "7 V (4 at 2.08, 2 at 2.14 and 1 at 2.18 Å)"}, "lowest_mixture_of_other_formulas": [{"formula": "V2C", "space_group": "Pnma", "share_of_atoms": 0.5, "formation_energy_eV_per_atom": -0.572, "structure_is_by_analogy": true}, {"formula": "V2GaC", "space_group": "P6_3/mmc", "share_of_atoms": 0.333, "formation_energy_eV_per_atom": -0.586, "structure_is_from": "the Materials Project"}, {"formula": "V3Ga", "space_group": "Fm-3m", "share_of_atoms": 0.167, "formation_energy_eV_per_atom": -0.278, "structure_is_from": "our own calculations"}], "energy_above_that_mixture_meV_per_atom": 48}, "structure": {"cell": {"a": 3.057, "b": 5.385, "c": 10.996}, "sites": [["V", "2a", 0, 0, 0], ["V", "8l", 0, 0.2542, 0.3475], ["Ga", "2d", 0.5, 0, 0.5], ["C", "4i", 0, 0, 0.1978]], "relaxed_in": "r²SCAN", "before_relaxation": {"source": "a calculated one from the Alexandria database", "space_group": "Immm", "cell": {"a": 3.065, "b": 5.444, "c": 11.058}, "sites": [["V", "2a", 0, 0, 0], ["V", "8l", 0, 0.2547, 0.3466], ["Ga", "2d", 0.5, 0, 0.5], ["C", "4i", 0, 0, 0.1969]]}}, "notes_on_the_results": {"notes": ["The V₂C in the mixture lies 9 meV per atom below a measured form, which is in space group Pbcn (COD 1533881).", "No lower state came from starting with parallel or opposed spins."]}, "run_times": {"relaxation_and_ground_state": ["The learned potential PET-OMat, first guess at the structure, which DFT may not use (8 atoms): 9 s on 4 vCPUs (Intel Xeon).", "r²SCAN single point, 8 runs (8 atoms): from 9 s (400 k-points, light settings) to 28 s (432 k-points, spin-polarised, light settings) on 4 vCPUs (AMD EPYC), summing to 1.9 min.", "r²SCAN single point, 3 runs (spin-polarised, light settings): from 9 s (8 atoms, 432 k-points) to 11 s (16 atoms, 200 k-points) on 16 vCPUs (AMD EPYC), summing to 30 s.", "r²SCAN relaxation (8 atoms, 432 k-points, 7 steps): 10 s on 16 vCPUs (AMD EPYC).", "r²SCAN single point with band energies (8 atoms, 540 k-points, bands at 371 k-points): 10 s on 16 vCPUs (AMD EPYC).", "Together these used 22 vCPU-minutes."]}}